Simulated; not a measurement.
{"property": "core-level binding energies and their shifts (XPS)", "surface": "bare anatase TiO₂(101)", "species": "HfCl4 (hafnium tetrachloride), adsorbed whole. Its Hf is bonded to 3 O of the surface; 3 of its Cl are each bonded to 1 Ti of the surface.", "structure_from": "r²SCAN+rVV10 in our DFT code relaxed it, after a search with a learned potential. It's the lowest structure found in which the adsorbate stays whole, and its reactions, which may lead lower, weren't searched for. In that functional it lies at -2.64 eV from the clean slab and the free adsorbate.", "series": ["Core levels after adsorption of compounds of Hf on bare anatase TiO₂(101), changing the ligands", "Core levels after adsorption of the compounds MCl4 on bare anatase TiO₂(101), changing the central atom M", "Core levels after adsorption of HfCl4 on bare oxides, changing the oxide", "Core levels after adsorption of HfCl4 on bare TiO₂ and SrTiO₃, changing the form and face"], "slab": "The slab was cut from the bulk crystal, with 4 corrugated layers, of which the lowest is held. Its back is bare and relaxed. Here its cell has 96 O, 48 Ti, Hf and 4 Cl in all, on 1.16 nm², which makes 0.86 of the added species per nm².", "definition": "A binding energy is the energy that takes one electron out of that atom's core shell, with the other electrons relaxed and the nuclei held, as in the main line of an X-ray photoelectron spectrum (XPS). It counts from the clean face's vacuum level, with the substrate's own lines held where they are on the clean face, as spectra are aligned in practice. A measured spectrum counts from the sample's Fermi level, and so lies several eV lower, so it's the distances between the lines here, the substrate's included, that compare with one. A shift is this line less the other, so that a positive one is a higher binding energy. Its initial-state part is the change in the depth of the shell's Kohn–Sham level without a hole, and its final-state part is the rest, which is negative where the hole is better screened. Satellites, multiplets and vibrations are left out.", "method": "Plane-wave PAW DFT in VASP 6.6.1, in r²SCAN, HSE06 and PBEsol, all on that one structure, with a cutoff of 450 eV, real-space projectors, Gaussian smearing of 0.05 eV, the Γ point, and the Coulomb kernel cut off across the vacuum. The PAW files are O, Ti_sv, Hf_sv_GW and Cl_GW. Each energy is the difference of two self-consistent total energies, with and without the hole (ΔSCF). The hole is spherical and has no spin, and the rest of the core is frozen. The runs have no spin. The electron leaves the slab. Our own classical correction turns the thin slab, with a hole in every cell, into a thick solid with one hole. It treats the hole as a charge in a layered dielectric (after Komsa and Pasquarello, Phys. Rev. Lett. 110, 095505, 2013), whose permittivity is the slab's own answer to a field in r²SCAN. With a hole the bands' fillings are held, with few or no empty bands, so VASP's warnings of too few bands and of their order are expected. The energy is minimised until a step gains under 3 meV, or for at most 16 steps (twice, if those still gain over 30), in PBEsol from the ground state's orbitals, and then in each other functional from the last one's. That aims at the state which grows out of the ground state, though where the hole pulls an empty level down, electrons can drift into it. Charges are Bader's, from critic2, and count the hole's own. They're only a rough guide to a shift, since a hole makes its atom's basin swell, and the border between two atoms of one element moves easily. So a species' gain of Bader electrons overstates what the hole draws from the slab, most of all where its atom is bonded to the surface. A bond here is a distance within about 0.4 Å of the sum of two covalent radii.", "scale": "The calculation gives only differences, so each functional is made to match one measured line of each element, which no shift depends on: Hf 4f7/2 at 14.2 eV from the Fermi level in hafnium (as given by the X-Ray Data Booklet), with HSE06 made to match r²SCAN on HfCl4 gas instead; Cl 2p3/2 at 207.39 eV in HCl gas (as given by Beach, 1985); O 1s at 539.9 eV in H2O gas (as given by Ozaki et al., 2016); Ti 2p3/2 at 453.8 eV from the Fermi level in titanium (as given by the X-Ray Data Booklet), with HSE06 made to match r²SCAN on TiCl4 gas instead. ", "known_errors": "Our lab check was on OH, water and small molecules on oxides, half of them on TiO₂. r²SCAN missed 14 measured shifts between two lines of one element in one sample by 0.30 eV on average, or 11% of their mean size (HSE06 by 0.31 eV and PBEsol by 0.29 eV), and by 1.1 at most, and had the right sign in 14 of the 14 of 0.2 eV or more. It missed 4 distances between lines of unlike elements by 0.34 eV on average, or 0.16% (HSE06 by 0.26 eV and PBEsol by 0.53 eV), and by 0.5 at most. That met our own marks. It had no case like this one, with such a species on this sort of substrate, so these values' errors may be larger. A transition metal's own line in a compound is less sure: r²SCAN missed 6 measured shifts of Ti, Cr, Fe and Co between gases by 0.45 eV on average, or 18% (HSE06 by 0.30 eV). The scale of Hf and Ti is set in a metallic crystal, and carries over to other materials less well. On such scales r²SCAN's binding energies of gases were off from measurements by -0.1 to +0.1 eV for Sn, -1.2 to -0.3 eV for Ti, -1.1 to -0.3 eV for Cr, +0.3 to +0.4 eV for Fe and +0.2 to +0.9 eV for Co (at most 0.3%), and no other element was tested. A distance between such a line and another element's has that error too, and shifts between like compounds should be surer. On the molecules by which we chose the PAW files, r²SCAN's shifts differed on average from those of all-electron PySCF, whose whole core relaxes, by 0.04 eV for Hf (2%; 3 molecules; 0.25 eV in the final-state part alone), 0.09 eV for Cl (3%; 7 molecules; 0.03 eV in the final-state part alone), 0.03 eV for O (2%; 8 molecules; 0.05 eV in the final-state part alone) and 0.09 eV for Ti (3%; 3 molecules; 0.10 eV in the final-state part alone). In tests on a few insulators and semiconductors, a line moved by 0.03 eV on average and 0.16 at most with the holes twice as far apart, at the same coverage (21 holes, in PBEsol); by 0.03 eV on average and 0.10 at most with a thicker slab (9 holes, in PBEsol); by 0.01 eV on average and 0.08 at most with a finer k-mesh (15 holes, in PBEsol); by 0.03 eV on average and 0.13 at most with a cutoff of 600 eV and exact projectors (9 holes, in r²SCAN). Between our thin slabs of one compound, the distance of the substrate's own lines from each other varies by up to about 0.4 eV (0.7 in SrTiO₃). No shift of a surface species from a free molecule was checked against measurements, and such a one also has the error of the face's vacuum level. The lines are for this coverage, and include the field of the species in the other cells. In three PBEsol tests outside metals, a quarter of the coverage moved a line by 0.14 to 0.37 eV, or 14 to 27% of the species' change to the vacuum level. A line also depends on its structure: bonds 0.02 Å shorter moved one molecule's Hf 4f by 0.22 eV.", "substrate": {"about": "Its own lines are of a hole on one atom near the clean slab's middle, which is only 6 Å under its outermost atoms, moved by their initial-state shifts to the mean of that element's atoms there.", "binding_energy_eV": {"Ti 2p3/2": {"r²SCAN": 463.4, "HSE06": 463.7, "PBEsol": 462.98}, "O 1s": {"r²SCAN": 535.58, "HSE06": 535.64, "PBEsol": 535.67}}, "electronic_permittivity_in_the_slab's_middle_in_r²SCAN": 5.4, "change_of_the_vacuum_level_from_the_clean_face's_in_r²SCAN_eV": 0.91}, "lines": [{"line": "Hf 4f7/2", "atom": "Hf1", "which_is": "Hf in HfCl4, bonded to 4 Cl, and to 3 O of the surface", "atoms_like_it_with_itself": 1, "bond_lengths_ang": {"Cl": [2.34, 2.56, 2.56, 2.56], "surface O": [2.07, 2.07, 2.81]}, "height_over_the_clean_face's_outermost_heavy_atom_ang": 1.3, "binding_energy_eV": {"r²SCAN": 22.44, "HSE06": 22.48, "PBEsol": 22.02}, "shifts": [{"from": "free HfCl4's Hf bonded to 4 Cl", "eV": {"r²SCAN": -1.83, "HSE06": -1.79, "PBEsol": -1.87}, "initial-state_part_in_r²SCAN_eV": -0.39, "final-state_part_in_r²SCAN_eV": -1.44}], "in_r²SCAN": {"bader_charge_without_and_with_the_hole_e": [2.5, 2.54], "species'_gain_of_bader_electrons_with_the_hole": 0.42, "correction_for_the_hole's_images_already_included_eV": 3.46}}, {"line": "Cl 2p3/2", "atom": "Cl2", "which_is": "Cl in HfCl4, bonded to Hf, and to Ti of the surface", "atoms_like_it_with_itself": 3, "bond_lengths_ang": {"Hf": [2.56], "surface Ti": [2.48]}, "height_over_the_clean_face's_outermost_heavy_atom_ang": 1.6, "binding_energy_eV": {"r²SCAN": 203.83, "HSE06": 203.91, "PBEsol": 203.86}, "shifts": [{"from": "free HfCl4's Cl bonded to Hf", "eV": {"r²SCAN": -2.29, "HSE06": -2.24, "PBEsol": -2.28}, "initial-state_part_in_r²SCAN_eV": -0.73, "final-state_part_in_r²SCAN_eV": -1.56}], "in_r²SCAN": {"bader_charge_without_and_with_the_hole_e": [-0.61, 0.05], "species'_gain_of_bader_electrons_with_the_hole": 0.26, "range_of_the_like_atoms'_initial-state_shifts_from_this_one_eV": [-0.11, 0.0], "correction_for_the_hole's_images_already_included_eV": 3.42}}, {"line": "Cl 2p3/2", "atom": "Cl3", "which_is": "Cl in HfCl4, bonded to Hf", "atoms_like_it_with_itself": 1, "bond_lengths_ang": {"Hf": [2.34]}, "height_over_the_clean_face's_outermost_heavy_atom_ang": 3.7, "binding_energy_eV": {"r²SCAN": 203.44, "HSE06": 203.48, "PBEsol": 203.51}, "shifts": [{"from": "free HfCl4's Cl bonded to Hf", "eV": {"r²SCAN": -2.69, "HSE06": -2.66, "PBEsol": -2.63}, "initial-state_part_in_r²SCAN_eV": -1.39, "final-state_part_in_r²SCAN_eV": -1.3}], "in_r²SCAN": {"bader_charge_without_and_with_the_hole_e": [-0.59, 0.11], "species'_gain_of_bader_electrons_with_the_hole": 0.28, "correction_for_the_hole's_images_already_included_eV": 3.74}}, {"line": "O 1s", "atom": "O4", "which_is": "surface O bonded to 3 Ti, and to Hf of the species", "atoms_like_it_with_itself": 1, "bond_lengths_ang": {"Ti": [1.96, 1.96, 2.03], "species Hf": [2.81]}, "height_over_the_clean_face's_outermost_heavy_atom_ang": -0.8, "binding_energy_eV": {"r²SCAN": 535.69, "HSE06": 535.77, "PBEsol": 535.78}, "shifts": [{"from": "the substrate's own line", "eV": {"r²SCAN": 0.11, "HSE06": 0.12, "PBEsol": 0.11}, "initial-state_part_in_r²SCAN_eV": 0.01, "final-state_part_in_r²SCAN_eV": 0.1}], "in_r²SCAN": {"bader_charge_without_and_with_the_hole_e": [-1.21, -0.79], "correction_for_the_hole's_images_already_included_eV": 3.2}}, {"line": "Ti 2p3/2", "atom": "Ti5", "which_is": "surface Ti bonded to 5 O, and to Cl of the species", "atoms_like_it_with_itself": 3, "bond_lengths_ang": {"O": [1.84, 1.93, 1.94, 1.96, 2.01], "species Cl": [2.48]}, "height_over_the_clean_face's_outermost_heavy_atom_ang": -0.8, "doubt": "Its energy was slow to settle, probably as electrons drifted into a level that the hole pulls down. So every functional's value may include some or all of that transfer, and a measured line may be split, or lie higher. ", "binding_energy_eV": {"r²SCAN": 463.38, "HSE06": 463.66, "PBEsol": 462.95}, "shifts": [{"from": "the substrate's own line", "eV": {"r²SCAN": -0.02, "HSE06": -0.03, "PBEsol": -0.03}, "initial-state_part_in_r²SCAN_eV": -0.01, "final-state_part_in_r²SCAN_eV": -0.01}], "in_r²SCAN": {"bader_charge_without_and_with_the_hole_e": [2.28, 2.05], "range_of_the_like_atoms'_initial-state_shifts_from_this_one_eV": [-0.17, 0.0], "correction_for_the_hole's_images_already_included_eV": 3.21}}, {"line": "O 1s", "atom": "O6", "which_is": "surface O bonded to 2 Ti, and to Hf of the species", "atoms_like_it_with_itself": 2, "bond_lengths_ang": {"Ti": [1.92, 2.01], "species Hf": [2.07]}, "height_over_the_clean_face's_outermost_heavy_atom_ang": 0.0, "binding_energy_eV": {"r²SCAN": 535.78, "HSE06": 535.86, "PBEsol": 535.86}, "shifts": [{"from": "the substrate's own line", "eV": {"r²SCAN": 0.2, "HSE06": 0.21, "PBEsol": 0.19}, "initial-state_part_in_r²SCAN_eV": -0.04, "final-state_part_in_r²SCAN_eV": 0.24}], "in_r²SCAN": {"bader_charge_without_and_with_the_hole_e": [-1.2, -0.77], "correction_for_the_hole's_images_already_included_eV": 3.26}}], "agreement_of_the_functionals": {"shifts_whose_sign_they_agree_on": 5, "shifts_whose_sign_they_disagree_on": 0, "other_shifts_within_0.1_eV_of_zero_in_one_or_more": 1, "their_mean_span": "0.04 eV, or 3% of the shifts' mean size"}, "clean_face's_top_atoms'_binding_energies_in_r²SCAN_eV": ["O bonded to 2 Ti, 0.0 Å deep: 535.58", "Ti bonded to 5 O, 0.9 Å deep: 463.26", "O bonded to 3 Ti, 0.6 Å deep: 535.92", "Ti bonded to 6 O, 1.4 Å deep: 463.46", "O bonded to 3 Ti, 1.4 Å deep: 535.66", "O bonded to 3 Ti, 2.4 Å deep: 536.18"], "structure": {"about": "In Å, with z along the outward normal. The atoms with lines are numbered, and the rest of the species and the slab's nearest atoms follow.", "cell_ang": [[11.325, 0.0, 0.0], [0.0, 10.247, 0.0], [0.0, 0.0, 27.0]], "atoms": ["Hf1 0.00 0.00 0.00", "Cl2 -1.70 -1.90 0.28", "Cl3 0.00 0.20 2.33", "O4 0.00 -1.78 -2.17", "Ti5 1.93 -1.44 -2.15", "O6 -1.52 0.36 -1.35", "Cl 0.00 2.56 0.18", "Cl 1.70 -1.90 0.28", "O 2.02 -0.38 -3.65", "Ti -1.86 1.49 -2.87", "O 3.80 -1.87 -2.02", "O 1.90 -3.28 -2.78", "Ti -1.93 -1.44 -2.15", "O 1.52 0.36 -1.35", "Ti 0.00 -3.72 -2.78", "O -2.02 -0.38 -3.65", "O -1.90 -3.28 -2.78", "Ti 0.00 3.78 -2.04", "O 0.00 1.93 -2.94", "O -3.77 1.78 -2.72", "Ti 1.86 1.49 -2.87", "Ti 3.80 -3.73 -2.78", "O 0.00 -3.30 -4.80", "O -1.91 3.30 -2.07", "O 1.91 3.30 -2.07", "O -3.80 -1.87 -2.02", "O 0.00 -4.80 -1.32"]}, "run_times": ["the ground state of a slab in VASP, in PBEsol and then r²SCAN and then HSE06, with its answer to a field (149 atoms): 4,511 s on 16 vCPUs (Intel Xeon).", "a core hole of a slab in VASP, in PBEsol and then r²SCAN and then HSE06, 6 runs (149 atoms): 3,116 to 4,160 s each on 16 vCPUs (Intel Xeon)."]}